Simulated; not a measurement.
{"formula": "SrZrGeO5", "space_group": "C2/c", "property": "orbital make-up of the electronic states", "method": {"name": "r²SCAN, with Löwdin's projections of the states", "program": "our DFT code", "known_error": "In our tests on 61 crystals, our DFT code and VASP agreed within 0.05 eV on a centre and 1 point on a share nine times in ten, but another choice of orbitals often changes a share by 10 to 60% of itself, and typically moves a centre by 0.1 eV, or by 0.3 for an early metal's d and 0.7 for a metal's p."}, "notes": ["Our DFT code projects the states on free atoms' orbitals, made orthogonal by Löwdin's method, and our own script averages over energy, so counts and shares are approximate.", "A shell's centre is the mean energy of the middle 80% of its filled states, over all its element's atoms, and its marks are the means around their 10% and 90% points. Its count includes its share of the bonds, so a formally empty shell has one too.", "What a shell has below the lowest energy that is counted, as in the 2s bands of N, O and F, is left out, so its count can be short.", "Energies are from the valence-band top, and states are counted down to −12 eV, or −17 for Ge 4s. A shell may have gaps between its marks, so its centre is a mean and needn't be a level. Weight in a distant band can pull a mark far out, and the centre too.", "The shares of the highest filled and the lowest empty state are means over any states that are degenerate with them. Those within 0.3 eV can differ, since a flatter band nearby can outweigh that state.", "The rest of the states lies in shells that aren't named, such as most elements' outer s, or in no orbital, as between the atoms. Most metals' empty p shells aren't projected on, so their neighbours' counts and shares take in part of that weight.", "The empty d shell of Sr is projected on for the shares, and not for the counts.", "The d shell of Sr is wide enough to take in part of the neighbours' states, so its weight in the filled states can be too high.", "The remaining notes are on the crystal's structure and ground state.", "The gap in r²SCAN is typically 20 to 30% too narrow, by our tests."], "structure": {"cell": {"a": 6.985, "b": 9.364, "c": 7.526, "beta": 113.27}, "sites": [["Sr", "4e", 0, 0.3311, 0.25], ["Zr", "4a", 0, 0, 0], ["Ge", "4e", 0, 0.6822, 0.25], ["O", "4e", 0, 0.0754, 0.25], ["O", "8f", 0.1017, 0.2104, 0.6155], ["O", "8f", 0.184, 0.4344, 0.9128]], "relaxed_in": "r²SCAN", "starting_structure": "a calculated one from the Alexandria database"}, "values": {"filled_shells": {"Zr 4d": {"electrons_per_atom": 1.7, "centre_eV": -2.71, "lower_mark_eV": -4.6, "upper_mark_eV": -1.1}, "Ge 4s": {"electrons_per_atom": 0.5, "centre_eV": -6.64, "lower_mark_eV": -6.8, "upper_mark_eV": -6.3}, "Ge 4p": {"electrons_per_atom": 1.0, "centre_eV": -3.78, "lower_mark_eV": -4.3, "upper_mark_eV": -2.4}, "O 2p": {"electrons_per_atom": 5.1, "centre_eV": -1.88, "lower_mark_eV": -4.3, "upper_mark_eV": -0.5}}, "shares_within_0.3_eV_of_the_valence_band_top_percent": {"O 2p": 94, "Zr 4d": 2, "Sr 4d": 1, "the rest": 3}, "shares_within_0.3_eV_of_the_conduction_band_bottom_percent": {"Zr 4d": 40, "Ge 4s": 18, "O 2p": 8, "Sr 4d": 3, "Ge 4p": 1, "the rest": 31}, "shares_of_the_highest_filled_state_percent": {"O 2p": 95, "the rest": 5}, "shares_of_the_lowest_empty_state_percent": {"Zr 4d": 35, "Ge 4s": 18, "O 2p": 6, "Sr 4d": 2, "the rest": 38}}, "ground_state": {"method": "r²SCAN", "program": "our DFT code", "energy_above_hull_meV_per_atom": 0, "magnetic_order": "none"}, "run_times": {"this_property": ["Our DFT code, r²SCAN single point with density of states, 2 runs (16 atoms, 100 k-points, 968-point k-mesh for the density of states): 27 to 29 s each on 16 vCPUs (AMD EPYC).", "Of these, the runs added for the analysis of the shells (methods run: r²SCAN) used 7.7 vCPU-minutes.", "Of these, the runs added for the analysis of the band edges (methods run: r²SCAN) used 7.2 vCPU-minutes.", "A calculation may also rest on runs that weren't added for it."]}}